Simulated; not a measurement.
{"material": "rutile TiO₂ with 1 Y for Ti and 1 F for O in 8 formula units, in the lowest arrangement found, stress-free", "wanted": "its permittivity, soft modes and gap, as a capacitor's dielectric", "series": ["rutile TiO₂ with 1 M for Ti and 1 F for O in 8 formula units, in the lowest arrangement found, stress-free: M changes", "rutile TiO₂ with 1 Y for Ti in 8 formula units, made neutral, in the lowest arrangement found, stress-free: what makes it neutral changes", "rutile TiO₂ with n times 1 Y for Ti and 1 F for O, in the lowest arrangement found, stress-free: the share changes"], "method": "Plane-wave PAW DFT in VASP 6.6.1 (a patched build, r10), at 0 K and without spin, in a neutral periodic cell, Ti₇YO₁₅F. It has a cutoff of 600 eV, mostly the GW potentials, a correction for Pulay stress, and 16 k-points, moved a quarter of a step off Γ. The learned potential PET-MAD relaxed all 5 distinct arrangements of the added and missing atoms. It then searched for distortions from 184 shaken starts, and PBEsol relaxed its lowest 5 minima and went on from the lowest. The arrangements had two searches, of which the second and longer favoured symmetric ones, and replaced the first only if PBEsol put it 3 meV per formula unit lower. Each functional relaxed the atoms and the lattice itself, and went on downhill wherever a vibration at Γ was unstable, alone or with a strain, whose stiffness was taken from the learned potential. So only distortions with this cell's period were tried. Force constants are by central differences: along all 69 directions in PBEsol, and along the soft and polar ones (12 in r²SCAN+rVV10 and 13 in the LDA) in the others, with PBEsol's between the rest. Optical permittivities and Born charges are by perturbation theory, which VASP doesn't have for meta-GGAs. So each permittivity that is labelled r²SCAN+rVV10 has that functional's structure and forces, but PBEsol's optical part and Born charges on that structure. For fields of 1 MV/cm, the atoms are relaxed at fixed strain under the field's forces on their zero-field Born charges, with the symmetry that the field leaves. Gaps are on a finer mesh through Γ. A hybrid's is for the r²SCAN+rVV10 structure, as PBEsol's gap there plus the hybrid's change from it on a coarse mesh. The dielectric-dependent hybrid is PBE0 with its share of exact exchange set to 1 over PBEsol's mean optical permittivity there.", "definitions": "Permittivities are relative and at fixed strain, for one domain with classical ions at 0 K, and have no part from moving walls, hopping defects or carriers. a, b and c are the conventional axes of the ideal rutile structure, as this cell deforms them. Where it shears them, values along a, b and c are along the three perpendicular directions that lie nearest to them. A mean is a third of the trace. A numerical range is for every force constant being 0.1 eV/Å² stiffer or softer, and a permittivity is given as over a value where a direction that carries a dipole is too flat to resolve. The permittivity between two fields is the change in electric displacement over the change in field, each applied to the relaxed cell. An axis's soft mode is the lowest transverse vibration that gives at least a tenth of the ions' permittivity along it, or else the one that gives most. Where several give about a tenth, a slight change in the forces can change which that is. A negative frequency is an imaginary one. A polar distortion is one that allows a polarisation which the ions on their ideal sites wouldn't, and may be only a dopant's off-centring. Shifts are from the nearest ideal sites, less the anions' mean shift. Their polarisation has no part from the electrons, and includes that of the atoms that move around a dopant or vacancy, which isn't ferroelectricity. Space groups hold within 0.012 Å, and coordinations are Hoppe's effective ones. A cell's framework is the bonds of the cations on Ti's sites, up to 1.3 times each one's mean length. The cell counts as its phase while it keeps most of the ideal framework's bonds, gains few others, and keeps roughly its shape, so it may be tilted, distorted, or rebuilt around a dopant.", "known_errors": ["Against measurements, where the first method is judged by marks that were set beforehand. In these checks alone, a cell with any polar distortion counts as having a 1/ε of 0, since none of the measured crystals is ferroelectric.", "1/ε of rutile, anatase, SnO₂ and GeO₂ at room temperature, in r²SCAN+rVV10, PBEsol and the LDA: 7 values are off by a mean 27%, 31% and 21%, or with signs −23%, −31% and −19% (mark 20%). That misses.", "1/ε of rutile, titanates and BaZrO₃ under 50 K, in r²SCAN+rVV10, PBEsol and the LDA: 6 values are off by a mean 32%, 49% and 31%, or with signs −27%, −49% and −2.7% (mark 20%). That misses.", "1/ε between undoped oxides or their axes, in r²SCAN+rVV10, PBEsol and the LDA: 20 changes are off by 23%, 24% and 26% of their mean size (mark 50%); the sign is right in 20, 20 and 20 of 20 (mark 80%). That passes. Scored again afterwards, with each polar cell's own permittivity: 20 changes are off by 24%, 26% and 26% of their mean size; the sign is right in 20, 19 and 20 of 20.", "1/ε with doping or alloying, in rutile, perovskites and MgO, where Al in rutile has only a sign, in r²SCAN+rVV10, PBEsol and the LDA: 7 changes are off by 132%, 122% and 136% of their mean size (mark 50%); the sign is right in 8, 5 and 7 of 10 (mark 80%). That misses. Scored again afterwards, with each polar cell's own permittivity: 7 changes are off by 62%, 72% and 63% of their mean size; the sign is right in 8, 6 and 7 of 10.", "SrTiO₃'s permittivity between ±1 MV/cm at room temperature, from a fit that is probably extrapolated, and which of two directions in rutile a field lowers more, in r²SCAN+rVV10, PBEsol and the LDA: 1 value is off by 39%, 54% and 17%, or with signs 39%, 54% and 17% (mark 30%); the sign is right in 1, 1 and 1 of 1 (mark 100%). That misses.", "Undoped oxides' soft modes at room temperature, in r²SCAN+rVV10, PBEsol and the LDA: 11 values are off by a mean 17%, 27% and 15%, or with signs −14%, −27% and −9% (mark 15%). That misses.", "Undoped oxides' lattice constants at room temperature, in r²SCAN+rVV10, PBEsol and the LDA: 12 values are off by a mean 0.2%, 0.3% and 1.2%, or with signs −0.2%, −0.3% and −1.2% (mark 0.5%). That passes.", "Undoped oxides' optical permittivity, which for the first method is PBEsol's on its structure, in r²SCAN+rVV10, PBEsol and the LDA: 7 values are off by a mean 15%, 16% and 15%, or with signs 15%, 16% and 15% (mark 10%). That misses.", "Undoped oxides' gaps, mostly optical ones, in HSE06, the dielectric-dependent hybrid, r²SCAN+rVV10, PBEsol and the LDA: 18 values are off by a mean 8%, 6%, 29%, 42% and 40%, or with signs −2.6%, 3.0%, −29%, −42% and −40% (mark 10%); 11 changes are off by 38%, 20%, 38%, 48% and 43% of their mean size (mark 50%); the sign is right in 10, 11, 10, 9 and 10 of 11 (mark 80%). That passes.", "Undoped rutile TiO₂ is much too soft here. Its permittivity in r²SCAN+rVV10 is about 270 along a and 440 along c, against a measured 90 and 167 at room temperature, and 115 and 251 at 4 K (Samara and Peercy). So it probably turns polar too readily with strain or dopants. In PBEsol even the stress-free crystal distorts, by its vibration at (½, ½, ¼), which the real one doesn't.", "A ferroelectric cell's permittivity is that of one frozen domain. So a dopant or strain that makes it more polar can lower it here, and yet raise it at room temperature, by bringing the Curie point nearer. No such permittivity has a check against measurements.", "A finer k-mesh moved a soft mode's force constant by up to 0.1 eV/Å² in rutile, anatase and SrTiO₃, which is about 3% of a permittivity of 100, and 30% of one of 1,000. Equivalent axes can differ by as much. Four cases were repeated whole on finer meshes, which moved their gaps by under 1%.", "In the first 63 repeats in Quantum ESPRESSO, with other potentials, PBEsol's 1/ε differed by a median 3%. Soft crystals differed more: KTaO₃'s permittivity was about 330 here and 2,500 there, and BaO's 109 and 75.", "A doped cell is one arrangement, and not an average over them. So the arrangement, and the cell's shape, can decide the sign of a change, and of a trend with the share.", "The learned potential slightly favours polar forms. Of the first 135 cells that were searched again from another seed, two ended lower, by 1 and 4 meV per formula unit. "], "static_permittivity_along_a_b_c": {"r²SCAN+rVV10": [66.3, 66.3, 62.6], "PBEsol": [61.0, 61.0, 61.2], "LDA": [66.4, 66.4, 63.5]}, "mean_static_permittivity": {"r²SCAN+rVV10": 65.1, "PBEsol": 61.1, "LDA": 65.4}, "principal_static_permittivities": {"r²SCAN+rVV10": [32.1, 62.6, 101], "PBEsol": [24.7, 61.3, 97.2], "LDA": [38.7, 63.5, 93.9]}, "optical_permittivity_along_a_b_c": {"PBEsol on the r²SCAN+rVV10 structure": [6.14, 6.14, 6.94], "PBEsol": [5.98, 5.98, 6.8], "LDA": [6.26, 6.26, 7.06]}, "along c (the most polarisable axis in PBEsol)": {"static_permittivity's_numerical_range": {"r²SCAN+rVV10": [61.1, 64.3], "PBEsol": [59.6, 63.0], "LDA": [62.0, 65.0]}, "permittivity_between_fields_of_±1_MV_per_cm": {"r²SCAN+rVV10": 62.2, "PBEsol": 60.9, "LDA": 63.2}, "polarisation_gained_in_each_field_uC_per_cm2": {"r²SCAN+rVV10": [5.4, 5.43], "PBEsol": [5.29, 5.32], "LDA": [5.51, 5.51]}, "energy_stored_in_each_field_J_per_cm3": {"r²SCAN+rVV10": [2.68, 2.69], "PBEsol": [2.63, 2.64], "LDA": [2.74, 2.74]}}, "soft_mode_along_a_b_c_per_cm": {"r²SCAN+rVV10": [177, 177, 117], "PBEsol": [176, 176, 117], "LDA": [187, 187, 118]}, "its_share_of_the_ions'_permittivity": {"r²SCAN+rVV10": [0.62, 0.62, 0.26], "PBEsol": [0.63, 0.63, 0.29], "LDA": [0.5, 0.5, 0.2]}, "the_cell's_lowest_and_highest_optical_vibration_per_cm": {"PBEsol": [51, 807]}, "gap_eV": {"r²SCAN+rVV10": 2.54, "PBEsol": 2.24, "LDA": 2.12, "HSE06": 3.73, "dielectric-dependent hybrid": 3.59}, "dielectric-dependent_hybrid's_share_of_exact_exchange": 0.156, "space_group": {"r²SCAN+rVV10": "Cm, whose arrangement is itself polar", "PBEsol": "Cm, whose arrangement is itself polar", "LDA": "Cm, whose arrangement is itself polar"}, "a_b_c_A": {"r²SCAN+rVV10": [4.681, 4.681, 3.029], "PBEsol": [4.708, 4.708, 3.016], "LDA": [4.635, 4.635, 2.997]}, "angles_deg": {"r²SCAN+rVV10": [89.8, 89.8, 87.2], "PBEsol": [89.8, 89.8, 86.5], "LDA": [89.8, 89.8, 87.5]}, "volume_per_formula_unit_A3": {"r²SCAN+rVV10": 33.15, "PBEsol": 33.36, "LDA": 32.17}, "mean_polar_shift_of_Ti_along_a_b_c_A": {"r²SCAN+rVV10": [0.05, 0.05, 0.004], "PBEsol": [0.057, 0.057, 0.004], "LDA": [0.041, 0.041, 0.005]}, "polarisation_of_the_ions'_shifts_by_formal_charges_uC_per_cm2": {"r²SCAN+rVV10": 12.7, "PBEsol": 14.6, "LDA": 10.7}, "what_explains_them_in_r²SCAN+rVV10": {"by_element": {"Ti": {"mean_bond_A": 1.934, "shortest_bond_A": 1.822, "coordination": 5.4, "largest_shift_A": 0.27, "mean_PBEsol_born_charge_along_a_b_c_e": [5.66, 5.66, 6.66]}, "Y": {"mean_bond_A": 2.202, "shortest_bond_A": 2.166, "coordination": 6.0, "largest_shift_A": 0.04, "mean_PBEsol_born_charge_along_a_b_c_e": [4.29, 4.29, 4.95]}, "O": {"largest_shift_A": 0.27, "mean_PBEsol_born_charge_along_a_b_c_e": [-2.83, -2.83, -3.3]}, "F": {"largest_shift_A": 0.06, "mean_PBEsol_born_charge_along_a_b_c_e": [-1.55, -1.55, -2.0]}}, "framework's_bonds": {"ideal": 48, "lost": 0, "new": 0}, "valence_edge": {"over_the_mean_potential_at_the_oxygen_cores_eV": 122.6, "elements'_shares": {"O": 0.97}}, "conduction_edge": {"over_the_mean_potential_at_the_oxygen_cores_eV": 125.15, "elements'_shares": {"Ti": 0.95}}}, "changes": {"from": "rutile TiO₂, stress-free", "1000 over the mean static permittivity": {"r²SCAN+rVV10": 12.3, "PBEsol": 14.3, "LDA": 11.2, "methods_agree_on_the_sign": "yes"}, "the permittivity between fields of ±1 MV/cm along the most polarisable axis": {"r²SCAN+rVV10": -241.8, "PBEsol": -354.1, "LDA": -208.8, "methods_agree_on_the_sign": "yes"}, "the gap, in eV": {"r²SCAN+rVV10": 0.33, "PBEsol": 0.37, "LDA": 0.28, "HSE06": 0.33, "dielectric-dependent hybrid": 0.59, "methods_agree_on_the_sign": "yes"}}, "r²SCAN+rVV10_structure": {"cell_A": [[4.796, 4.796, 0.013], [4.564, -4.564, 0.0], [-4.688, -0.125, -6.066]], "fractional_positions": {"Ti": "0.4069 0.8834 0.7667; 0.1391 0.6306 0.2611; 0.8667 0.3631 0.7262; 0.6225 0.1228 0.2457; 0.0175 0.9949 0.9898; 0.7835 0.7485 0.4970; 0.4622 0.5049 0.0098", "Y": "0.2527 0.2502 0.5005", "O": "0.3894 0.1906 0.7916; 0.3894 0.6010 0.7916; 0.0562 0.7482 0.4963; 0.4307 0.7506 0.5013; 0.0990 0.3134 0.2086; 0.0990 0.8952 0.2086; 0.1872 0.4996 0.9992; 0.8723 0.0653 0.7412; 0.8723 0.6759 0.7412; 0.5714 0.2496 0.4993; 0.9291 0.2498 0.4996; 0.6276 0.4353 0.2587; 0.3076 0.0047 0.0094; 0.6937 0.0039 0.0078; 0.6276 0.8234 0.2587", "F": "0.7966 0.4951 0.9902"}}, "run_times": ["a search with the learned potential PET-MAD, 3 runs (24 atoms): 64 to 139 s each on 16 vCPUs (AMD EPYC, Intel Xeon).", "a search with the learned potential PET-MAD, 3 runs (24 atoms): 145 to 192 s each on 32 vCPUs (AMD EPYC, Intel Xeon).", "PBEsol relaxation in VASP, 16 runs (24 atoms): 85 to 509 s each on 16 vCPUs (AMD EPYC, Intel Xeon).", "PBEsol forces on displaced atoms in VASP, 14 runs (24 atoms): 705 to 1,493 s each on 16 vCPUs (AMD EPYC, Intel Xeon).", "r²SCAN+rVV10 relaxation in VASP, 4 runs (24 atoms): 401 to 1,240 s each on 16 vCPUs (AMD EPYC).", "PBEsol permittivity and Born charges by perturbation theory in VASP, 3 runs (24 atoms): 627 to 1,367 s each on 16 vCPUs (AMD EPYC, Intel Xeon).", "r²SCAN+rVV10 forces on displaced atoms in VASP, 8 runs (24 atoms): 457 to 1,500 s each on 16 vCPUs (AMD EPYC, Intel Xeon).", "r²SCAN+rVV10 relaxation under constant forces in VASP, 2 runs (24 atoms): 1,047 to 1,572 s each on 16 vCPUs (AMD EPYC).", "r²SCAN+rVV10 levels on a fine mesh in VASP (24 atoms): 513 s on 16 vCPUs (AMD EPYC).", "PBEsol relaxation under constant forces in VASP, 2 runs (24 atoms): 248 to 324 s each on 16 vCPUs (AMD EPYC).", "PBEsol levels on a fine mesh in VASP, 4 runs (24 atoms): 199 to 362 s each on 16 vCPUs (AMD EPYC, Intel Xeon).", "LDA relaxation in VASP, 3 runs (24 atoms): 116 to 490 s each on 16 vCPUs (AMD EPYC, Intel Xeon).", "LDA forces on displaced atoms in VASP, 5 runs (24 atoms): 173 to 747 s each on 16 vCPUs (AMD EPYC).", "LDA permittivity and Born charges by perturbation theory in VASP (24 atoms): 1,245 s on 16 vCPUs (AMD EPYC).", "LDA relaxation under constant forces in VASP, 2 runs (24 atoms): 384 to 388 s each on 16 vCPUs (Intel Xeon).", "LDA levels on a fine mesh in VASP (24 atoms): 190 s on 16 vCPUs (Intel Xeon).", "HSE06 single point in VASP, 3 runs (24 atoms): 641 to 801 s each on 32 vCPUs (AMD EPYC).", "dielectric-dependent hybrid single point in VASP (24 atoms): 790 s on 32 vCPUs (AMD EPYC)."]}